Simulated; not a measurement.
{"formula": "Ni2PtCu", "space_group": "I-4m2", "property": "Bader charges", "method": {"name": "r²SCAN, with Bader's analysis of the density", "program": "our DFT code", "known_error": "In our tests on over 100 crystals, our DFT code's and VASP's mean charges of an element differed by 0.01 e in the median, and by about 0.3 e at most, in perchlorates, where our DFT code's match a calculation with all the electrons."}, "notes": ["Sites are numbered by element in the order of the structure's list, and are given only where an element's atoms differ by 0.05 e or more.", "A Bader charge is not an oxidation state: in a salt it's usually smaller, and in an alloy it also counts how the atoms share the space.", "Our own script averages the atoms' charges, and gives any maximum of the density on a bond between two like atoms of a non-metal or metalloid to those atoms.", "Electrons between the atoms, as in an electride, count as an atom's unless the density has a maximum there.", "The values leave out spin–orbit coupling.", "The remaining notes are on the crystal's structure and ground state.", "r²SCAN can give a metal moments that are too large, or that the real one lacks, and can choose the wrong order."], "values": {"mean_charges_e": {"Ni": 0.23, "Pt": -0.7, "Cu": 0.23}, "charges_of_unlike_sites_e": {"Ni1": 0.2, "Ni2": 0.27}, "mean_basin_volumes_Å3": {"Ni": 10.5, "Pt": 17.1, "Cu": 10.3}}, "structure": {"cell": {"a": 3.667, "c": 7.189}, "sites": [["Ni", "2a", 0, 0, 0], ["Ni", "2c", 0, 0.5, 0.25], ["Pt", "2b", 0, 0, 0.5], ["Cu", "2d", 0, 0.5, 0.75]], "relaxed_in": "r²SCAN", "starting_structure": "a calculated one from the Alexandria database"}, "ground_state": {"method": "r²SCAN", "program": "our DFT code", "energy_above_hull_meV_per_atom": 33, "magnetic_order": "ferromagnetic"}, "run_times": {"this_property": ["Our DFT code, r²SCAN single point with Bader charges (4 atoms, 4,500 k-points, spin-polarised): 2.8 min on 4 vCPUs (AMD EPYC)."]}}